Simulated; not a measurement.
{"formula": "Mg3PdAg", "space_group": "Cmcm", "property": "electric field gradients and quadrupole couplings", "method": {"name": "r²SCAN", "program": "our DFT code", "known_error": "In our tests on 74 crystals, 83 quadrupole couplings of various elements lay typically 10% from the measured ones, and within 25% four times in five, though small ones can be far off."}, "notes": ["The gradients are for atoms at rest. Vzz is the tensor's principal value of largest size. A coupling is the size of eQVzz/h, for the isotope's tabulated quadrupole moment Q (Stone, IAEA, INDC(NDS)-0833, 2021). A site's number counts its element's sites in the structure's order.", "The gradient at Pd is what is left of large parts that cancel. In our repeats of gradients over 0.3 × 10²¹ V/m² that passed our other checks, our DFT code's and VASP's sizes differed by over a quarter at 3 of 36 sites of Pd and 12 of 55 of Pt."], "caution": "Some of these results are doubtful; see the notes after them.", "values": {"sites": {"Mg1": {"Vzz_1e21_V_per_m2": -0.46, "asymmetry": 0.03, "Vzz_axis": "along c", "isotope": "25Mg", "quadrupole_coupling_size_MHz": 2.2, "highest_NQR_line_MHz": 0.659}, "Mg2": {"Vzz_1e21_V_per_m2": 0.12, "asymmetry": 0.03, "Vzz_axis": "along b (towards a neighbouring Mg)", "isotope": "25Mg", "quadrupole_coupling_size_MHz": 0.561, "highest_NQR_line_MHz": 0.168}, "Mg3": {"Vzz_1e21_V_per_m2": -0.55, "asymmetry": 0.42, "Vzz_axis": "along a", "isotope": "25Mg", "quadrupole_coupling_size_MHz": 2.66, "highest_NQR_line_MHz": 0.772}, "Pd": {"Vzz_1e21_V_per_m2": -0.5, "asymmetry": 0.31, "isotope": "105Pd", "quadrupole_coupling_size_MHz": 8.01, "highest_NQR_line_MHz": 2.36}, "Ag": {"Vzz_1e21_V_per_m2": 0.36, "asymmetry": 0.29}}}, "structure": {"cell": {"a": 4.624, "b": 16.687, "c": 4.626}, "sites": [["Mg", "4c", 0, 0.0619, 0.25], ["Mg", "4c", 0, 0.2495, 0.25], ["Mg", "4c", 0, 0.4359, 0.25], ["Pd", "4c", 0, 0.8479, 0.25], ["Ag", "4c", 0, 0.6557, 0.25]], "relaxed_in": "r²SCAN", "starting_structure": "a calculated one from the Alexandria database"}, "ground_state": {"method": "r²SCAN", "program": "our DFT code", "energy_above_hull_meV_per_atom": 19, "magnetic_order": "none"}, "notes_on_the_results": {"notes": ["At Mg2, a coarser mesh of k-points changes the gradient by 6%.", "At Pd and Ag, a coarser mesh of k-points may change the gradient by up to a quarter, or by 0.04 × 10²¹ V/m² where it is small."]}, "run_times": {"this_property": ["Our DFT code, r²SCAN single point with electric field gradients, 2 runs (10 atoms): 12 s (1,080 k-points) and 15 s (2,400 k-points) on 16 vCPUs (AMD EPYC)."]}}